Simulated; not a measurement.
{"formula": "NiCoTeO6", "space_group": "P4_2nm", "property": "infrared spectrum", "method": {"name": "PBEsol+U (U = 3.32 eV on Co and 6.2 eV on Ni), from the harmonic vibrations at Γ and the Born charges", "program": "dft", "known_error": "In our tests of r²SCAN on 200 measured infrared and Raman lines of 41 crystals, half of the frequencies were within 1.6% and nine in ten within 7%, soft ones worst, but no intensity was compared with a measurement; none of those tests was on a magnet or was in PBEsol+U."}, "notes": ["By symmetry, the optical modes are 3B1 + 9B2, seen in Raman spectra alone; 8A1 + 14E, seen in both Raman and infrared spectra; and 3A2, seen in neither.", "Only a few kinds of bond are examined in naming a mode's motion, so it may also stretch others.", "The lines are at their harmonic, transverse frequencies. Stability away from Γ wasn't calculated. Intensities are areas, averaged over directions and for a mole of the formula as it's written. A relative one has the largest as 100, and is null where symmetry forbids the line. Brackets give the direction of the field that is absorbed. Only the main shares of the kinetic energy are given.", "The values leave out spin–orbit coupling.", "The remaining notes are on the crystal's structure and ground state.", "In our tests on oxides, the gap in r²SCAN with a U missed measured ones by 0.5 eV on average, and was about as often too wide as too narrow.", "r²SCAN+U can choose the wrong magnetic order, or give one to a crystal that really has none."], "caution": "Some of these results are doubtful; see the notes after them.", "values": {"infrared_active_lines": 22, "strongest_line_cm-1": null}, "structure": {"cell": {"a": 4.483, "c": 8.998}, "sites": [["Ni", "2a", 0, 0, 0], ["Co", "2a", 0, 0, 0.3334], ["Te", "2a", 0, 0, 0.6674], ["O", "4c", 0.189, 0.189, 0.4979], ["O", "4c", 0.1956, 0.1956, 0.1712], ["O", "4c", 0.202, 0.202, 0.8305]], "relaxed_in": "r²SCAN+U (U = 2.4 eV on Ni and 2.3 eV on Co)", "starting_structure": "a calculated one from the Alexandria database"}, "ground_state": {"method": "r²SCAN+U", "program": "dft", "energy_above_hull_meV_per_atom": 48, "magnetic_order": "ferromagnetic"}, "notes_on_the_results": {"notes": ["In r²SCAN+U the gap is under 0.3 eV, so the crystal was relaxed again in PBEsol+U, with a U of 3.32 eV on Co and 6.2 eV on Ni. These results are for that crystal, and the structure that is given is the one from which it began. The new cell is the same size, and its gap on the k-mesh is 0.21 eV. In PBEsol+U the gap is only 0.17 eV, under the 0.3 eV that we ask of an infrared spectrum. So the spectrum's numbers are only as calculated, and none but the number of lines counts as a value.", "The second strongest line, at 528 cm⁻¹, is 84% as strong as the strongest, so a small error could make them change places.", "The Born charges, as means over directions and each element's atoms, are 2.17 for Ni, 3.57 for Co, 6.63 for Te and −2.06 for O. A line's dipole needn't follow from the mean Born charges, since their principal values run from 2.11 to 5.56 for Co and from −4.99 to −0.82 for O."]}, "run_times": {"this_property": ["PBEsol+U single point, 12 runs (18 atoms, spin-polarised): from 14 s (36 k-points, light settings) to 65 s (288 k-points) on 4 vCPUs (Intel Xeon), summing to 6.5 min.", "PBEsol+U search for the lowest filling of the orbitals, 2 runs (18 atoms, 16 k-points, spin-polarised, light settings): 17 to 89 s each on 4 vCPUs (Intel Xeon).", "PBEsol+U relaxation (18 atoms, 100 k-points, spin-polarised, 7 steps): 19 s on 16 vCPUs (Intel Xeon).", "PBEsol+U single point with band energies (18 atoms, 216 k-points, bands at 73 k-points, spin-polarised): 35 s on 16 vCPUs (Intel Xeon).", "PBEsol+U single point with band energies (18 atoms, 216 k-points, bands at 6 k-points, spin-polarised): 45 s on 4 vCPUs (Intel Xeon).", "PBEsol+U DFPT Γ-point phonons, permittivity and Born charges with their ground state (18 atoms, 216 k-points, 288-point k-mesh for the field's response in a reduced basis, spin-polarised): 27 min on 16 vCPUs (AMD EPYC).", "PBEsol+U DFPT permittivity and Born charges with their ground state (18 atoms, 968 k-points, further k-points of its own for the field's response, spin-polarised): 4.7 min on 16 vCPUs (Intel Xeon).", "Together these used 9.2 vCPU-hours."]}}